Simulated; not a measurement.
{"formula": "Rh2Pt5Cu2", "space_group": "C2/m", "property": "magnetic ground state among collinear orders", "method": {"name": "r²SCAN", "program": "dft", "known_error": "On metals with no moment on V to Ni or in an f shell in our tests, it told rightly whether a magnet has a net moment or is an antiferromagnet in 4 of 7, gave moments to 7 of 18 that have no magnetic order, and made weak magnets' moments several times too large. Its competing phases and elements may have used any of our builds. Put on one zero, their energies agreed within 0.13 meV per atom in nine of ten, but about one magnetic run in fifty ended in another state."}, "notes": ["The moments are spins alone, and a site's is that within a sphere whose radius is about 0.4 of its atom's shortest bond.", "A label such as Pt1 counts that element's sites, in the structure's order.", "The values with spin–orbit coupling rest on a further run, with no atom moved and the spins started along c. All the others leave it out.", "The magnetic orders were compared without spin–orbit coupling, which is strong on Rh, and can change which is lowest."], "caution": "Some of these results are doubtful; see the notes after them.", "structure": {"cell": {"a": 11.438, "b": 3.87, "c": 6.085, "beta": 108.27}, "sites": [["Rh", "4i", 0.3314, 0, 0.0075], ["Pt", "2a", 0, 0, 0], ["Pt", "4i", 0.1182, 0, 0.6651], ["Pt", "4i", 0.4386, 0, 0.666], ["Cu", "4i", 0.2214, 0, 0.3335]], "relaxed_in": "r²SCAN", "starting_structure": "a calculated one from the Alexandria database"}, "values": {"magnetic_order": "antiferromagnetic", "kind_of_order_is_decided_in_this_method": true, "net_moment_μB_per_formula_unit": 0.0, "site_moments_μB": {"Rh": [0.59, -0.59], "Pt1": [0.14, -0.14], "Pt2": [0.12, -0.12], "Pt3": [0.12, -0.12]}, "with_spin_orbit": {"sizes_of_spin_moments_μB": {"Rh": 0.4}}, "without_it_on_the_same_k_points": {"sizes_of_spin_moments_μB": {"Rh": 0.6}}, "list_of_orders": [{"order": "the ground state's order (spins opposed in none of the Rh–Rh pairs at 3.87 Å, all at 6.02 Å and none at 6.04 Å)", "energy_meV_per_magnetic_atom": -5.4}, {"order": "parallel spins (0.4 μB on Rh)", "energy_meV_per_magnetic_atom": 0}, {"order": "spins opposed in 1/3 of the Rh–Rh pairs at 3.87 Å, all at 6.02 Å and all at 6.04 Å (0.3 μB on Rh)", "energy_meV_per_magnetic_atom": 2.1}, {"order": "no moments", "energy_meV_per_magnetic_atom": 2.2}]}, "ground_state": {"method": "r²SCAN", "program": "dft", "energy_above_hull_meV_per_atom": 63}, "notes_on_the_results": {"notes": ["By their coarse meshes of k-points, the list's energies can be several meV off.", "Spins are parallel out to 5.48 Å, and opposed in 1/5 of the Rh–Rh pairs at 6.03 Å and in half at 6.09 Å. The spins form alternating (001) layers, 5.8 Å apart. DFT often gives a metal weak moments that the real one lacks, so this one's may not be real.", "This is the lowest state found from 13 collinear starts. The list's distances and energies, per Rh, are from rougher runs with fewer k-points, on the structure relaxed from parallel spins. With the two compared states relaxed and with the full k-points, this state lies 6.3 meV per Rh below parallel spins."]}}